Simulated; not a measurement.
{"formula": "Ti2Co12P7", "space_group": "P-6", "property": "electric field gradients and quadrupole couplings", "method": {"name": "r²SCAN", "program": "dft", "known_error": "In our tests on 74 crystals, none a known magnet or with a U, 83 quadrupole couplings lay typically 10% from the measured ones, but small ones can be far off, and in four salts with nearly degenerate d orbitals Fe's Mössbauer splittings were mostly 1.6 to 3 times too large."}, "notes": ["The gradients are for atoms at rest. Vzz is the tensor's principal value of largest size. A coupling is the size of eQVzz/h, for the isotope's tabulated quadrupole moment Q (Stone, IAEA, INDC(NDS)-0833, 2021). A site's number counts its element's sites in the structure's order.", "The gradients are those of the magnetic state, whose order, uneven filling of the orbitals or slight distortion can give a site a gradient or an asymmetry that the structure's symmetry forbids. Where it makes a site's atoms differ, the largest is given. An NQR line leaves out the hyperfine field of that order, which would split it.", "The remaining notes are on the crystal's structure and ground state.", "r²SCAN can give a metal moments that are too large, or that the real one lacks, and can choose the wrong order."], "caution": "Some of these results are doubtful; see the notes after them.", "structure": {"cell": {"a": 8.781, "c": 3.477}, "sites": [["Ti", "1a", 0, 0, 0], ["Ti", "1d", "1/3", "2/3", 0.5], ["Co", "3j", 0.1038, 0.3978, 0], ["Co", "3j", 0.3902, 0.2145, 0], ["Co", "3k", 0.0526, 0.772, 0.5], ["Co", "3k", 0.5338, 0.1016, 0.5], ["P", "1e", "2/3", "1/3", 0], ["P", "3j", 0.0825, 0.6285, 0], ["P", "3k", 0.2537, 0.0428, 0.5]], "relaxed_in": "r²SCAN", "starting_structure": "a calculated one from the Materials Project"}, "values": {"sites": {"Ti1": {"Vzz_1e21_V_per_m2": -0.23, "asymmetry": 0.0, "isotope": "49Ti", "quadrupole_coupling_size_MHz": 1.37, "highest_NQR_line_MHz": 0.293}, "Ti2": {"Vzz_1e21_V_per_m2": -0.46, "asymmetry": 0.0, "isotope": "49Ti", "quadrupole_coupling_size_MHz": 2.72, "highest_NQR_line_MHz": 0.584}, "Co1": {"Vzz_1e21_V_per_m2": -1.06, "asymmetry": 0.72, "Vzz_axis": "at right angles to c (towards a neighbouring P)", "isotope": "59Co", "quadrupole_coupling_size_MHz": 10.8, "highest_NQR_line_MHz": 2.19}, "Co2": {"Vzz_1e21_V_per_m2": -2.67, "asymmetry": 0.62, "Vzz_axis": "at right angles to c (towards a neighbouring P)", "isotope": "59Co", "quadrupole_coupling_size_MHz": 27.1, "highest_NQR_line_MHz": 5.58}, "Co3": {"Vzz_1e21_V_per_m2": 1.34, "asymmetry": 0.09, "Vzz_axis": "at right angles to c", "isotope": "59Co", "quadrupole_coupling_size_MHz": 13.7, "highest_NQR_line_MHz": 2.92}, "Co4": {"Vzz_1e21_V_per_m2": -2.02, "asymmetry": 0.35, "Vzz_axis": "at right angles to c", "isotope": "59Co", "quadrupole_coupling_size_MHz": 20.5, "highest_NQR_line_MHz": 4.35}, "P1": {"Vzz_1e21_V_per_m2": 4.97, "asymmetry": 0.0}, "P2": {"Vzz_1e21_V_per_m2": -2.37, "asymmetry": 0.36}, "P3": {"Vzz_1e21_V_per_m2": -1.69, "asymmetry": 0.92}}}, "ground_state": {"method": "r²SCAN", "program": "dft", "energy_above_hull_meV_per_atom": 0, "magnetic_order": "ferromagnetic"}, "notes_on_the_results": {"notes": ["By Löwdin's projections, Co2's d orbitals hold 8.04 electrons, and dxy + dx²−y² − (dxz + dyz)/2 − dz² is −0.05, with z along the axis of Vzz; Co3's d orbitals hold 8.03 electrons, and dxy + dx²−y² − (dxz + dyz)/2 − dz² is +0.01, with z along the axis of Vzz; Co4's d orbitals hold 7.92 electrons, and dxy + dx²−y² − (dxz + dyz)/2 − dz² is −0.08, with z along the axis of Vzz. These counts move charge from anions to cations, so they compare only between sites with like neighbours, and to about 0.03 electron. A positive imbalance makes Vzz more positive, but uneven p orbitals, which aren't counted, often outweigh it.", "At Ti1, Ti2, P1, P2 and P3, a coarser mesh of k-points may change the gradient by up to a quarter, or by 0.04 × 10²¹ V/m² where it is small.", "Where the asymmetry is near 1, Vzz's sign and axis say little."]}, "run_times": {"this_property": ["r²SCAN single point with electric field gradients, 2 runs (21 atoms, spin-polarised): 87 s (504 k-points) and 3.4 min (1,152 k-points) on 16 vCPUs (AMD EPYC).", "r²SCAN single point (21 atoms, 504 k-points, spin-polarised): 1.9 min on 16 vCPUs (AMD EPYC).", "Together these used 1.8 vCPU-hours."]}}